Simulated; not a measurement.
{"title": "Diffusion of O through VSi₂, as an interstitial", "series": ["Light impurities in VSi₂, between the sites", "O in silicides, between the sites"], "method": "Plane-wave PAW DFT in VASP 6.6.1, in a neutral periodic cell of the ideal crystal, of fixed size, with no spin–orbit coupling. The supercells have no spin, though PBEsol tested the guest's main structures for a moment. The learned potentials PET-MAD-S 1.6 and PET-OMAD-S 1.0 proposed structures and shaped the optimiser's steps, and give none of the values. r²SCAN relaxed them with quicker settings: a coarse 2×2×2 k-mesh, a smearing of 0.2 eV, a cutoff of 400 eV, and softer PAW datasets, some with fewer semicore shells. Those also gave the guest's force constants, by central differences with the host held still. Its final energies are single points at 500 eV, with the recommended or harder datasets, on a 5×4×4 mesh in the coarse mesh's density (Harris's energy), extrapolated from a smearing of 0.1 eV to none. For those each structure was given any symmetry that it had within 0.1 Å, and stretched to those datasets' lattice, which was relaxed at 800 eV. r²SCAN+rVV10, PBEsol and RPBE gave single points at those structures on the coarse mesh, stretched to each one's own lattice (for r²SCAN+rVV10 only to first order, by the pressure), and take r²SCAN's correction for the mesh and its force constants. Each relaxed its own gases and elements.", "search": "Between them the potentials found 17 forms and tried 148 paths. r²SCAN's runs on those that could matter numbered 42 for single points, 6 for relaxations and 8 for searches for saddles. Each new saddle that converged was followed down to its ends. Twenty random cases were searched again, harder and from another seed but with the same potentials. They gave no path that was over 0.02 eV (1%) lower. The guest may push out a host atom that stays near, but the crystal has no other defect. In a real film, grain boundaries are often much faster than the lattice.", "definitions": "A migration barrier is the highest saddle of the lowest path found on which the guest can travel without end in those directions, over its lowest form. Directions are on the conventional cell's three axes. The diffusivity is a lone interstitial's, from harmonic transition-state theory for each hop found, summed over the crystal's network of them. It counts only the guest's own vibrations, and leaves out the host's, tunnelling, recrossing, expansion, melting and changes of phase. The theory fails where a barrier is under a few kT, and an error of 0.1 eV is 0.75 decades at 400 °C. The activation energy and D₀ are those of the tangent to ln D against 1/kT. The permeability is the interstitials' steady flux times a film's thickness, with 1 bar of each named gas on one side and no guest on the other. It assumes a dilute solution, surfaces in equilibrium with the gases, and that no compound of the guest forms, so under a reactive gas it's only a coefficient, to be scaled down to the guest's real activity. A relaxation volume is the defect's swelling of the crystal at a fixed shape: the rise in the cell's pressure times its volume, over the bulk modulus for an even scaling of the perfect crystal. A free crystal's can differ much where the crystal is anisotropic or its atoms shift under pressure, and a small one even in sign. The strain energy is roughly what the even swelling would release, and hasn't been taken off.", "known_errors": "The main method was set against measurements of B, C, N or O in compounds: 1 of its activation energies was off by 8% (0.17 eV too high). That had too few cases for a verdict. Any other quantity here is unchecked. In tests, a still finer mesh moved barriers by up to 0.04 eV (3%) in eight cases, harder datasets at 600 eV by up to 0.01 eV (1%) in six, and a self-consistent density by as much in five. The fine mesh's own correction can be 0.2 eV (about 10%), so the path that the coarse one chose may not be quite the lowest. The cell's size wasn't tested. Relaxation volumes come from the coarse mesh, and were up to 12% off for five interstitials, and probably about 20% for copper's vacancy, though one doubtful test gave 50%. A hop that seemed to lie well under the highest had only one single point, which can miss its top.", "host": {"name": "VSi₂", "structure": "CrSi₂ type", "space_group": "P6_222 (180)", "r²SCAN lattice constants, Å": [4.532, 4.532, 6.327], "r²SCAN bulk modulus, under a uniform stretch with no relaxation, GPa": 189, "supercell": "162 sites, about 13 Å or more from their images", "formation energy, eV per atom": {"r²SCAN": -0.46, "r²SCAN+rVV10": -0.49, "PBEsol": -0.59, "RPBE": -0.45}, "r²SCAN mean Bader charges, e": {"V": 0.86, "Si": -0.43}}, "traps": "In r²SCAN, the Si vacancy binds this guest by 1.99 eV. In r²SCAN, the V vacancy binds this guest by 1.83 eV. Such traps lower the effective diffusivity, but not the steady permeation by interstitials.", "values": {"migration barrier within the (0 0 1) plane, eV": {"static": {"r²SCAN": 0.42, "r²SCAN+rVV10": 0.41, "PBEsol": 0.3, "RPBE": 0.29}, "with zero-point energies": {"r²SCAN": 0.39, "r²SCAN+rVV10": 0.38, "PBEsol": 0.27, "RPBE": 0.26}}, "migration barrier in all three dimensions, eV": {"static": {"r²SCAN": 0.75, "r²SCAN+rVV10": 0.76, "PBEsol": 0.68, "RPBE": 0.64}, "with zero-point energies": {"r²SCAN": 0.72, "r²SCAN+rVV10": 0.73, "PBEsol": 0.66, "RPBE": 0.61}}, "agreement": "r²SCAN, r²SCAN+rVV10, PBEsol and RPBE put the lowest static barrier from 0.29 to 0.42 eV, a spread of 31% of r²SCAN's value.", "directions": "At its barrier, travel within the (0 0 1) plane is by separate channels or layers that run different ways, and one guest keeps to one of them. They meet 0.65 eV over the lowest form, in r²SCAN with the quicker settings.", "diffusivity in the fastest direction": {"direction, in r²SCAN at 400 °C": "within the (0 0 1) plane", "log₁₀ D, with D in m²/s": {"100 °C": {"r²SCAN": -12.7, "r²SCAN+rVV10": -12.7, "PBEsol": -11.2, "RPBE": -11.0}, "400 °C": {"r²SCAN": -10.3, "r²SCAN+rVV10": -10.3, "PBEsol": -9.5, "RPBE": -9.3}, "800 °C": {"r²SCAN": -9.1, "r²SCAN+rVV10": -9.1, "PBEsol": -8.6, "RPBE": -8.5}}, "activation energy at 400 °C, eV": {"r²SCAN": 0.42, "r²SCAN+rVV10": 0.41, "PBEsol": 0.29, "RPBE": 0.28}, "log₁₀ D₀ at 400 °C, with D₀ in m²/s": {"r²SCAN": -7.2, "r²SCAN+rVV10": -7.2, "PBEsol": -7.3, "RPBE": -7.2}}, "diffusivity in the slowest direction": {"direction, in r²SCAN at 400 °C": "along [0 0 1]", "log₁₀ D, with D in m²/s": {"100 °C": {"r²SCAN": -16.7, "r²SCAN+rVV10": -16.8, "PBEsol": -15.9, "RPBE": -15.1}, "400 °C": {"r²SCAN": -12.2, "r²SCAN+rVV10": -12.2, "PBEsol": -11.7, "RPBE": -11.3}, "800 °C": {"r²SCAN": -10.1, "r²SCAN+rVV10": -10.1, "PBEsol": -9.8, "RPBE": -9.5}}, "activation energy at 400 °C, eV": {"r²SCAN": 0.75, "r²SCAN+rVV10": 0.76, "PBEsol": 0.7, "RPBE": 0.64}, "log₁₀ D₀ at 400 °C, with D₀ in m²/s": {"r²SCAN": -6.6, "r²SCAN+rVV10": -6.5, "PBEsol": -6.5, "RPBE": -6.5}}, "log₁₀ of the permeability in the fastest direction, in atoms m⁻¹ s⁻¹": {"under O₂": {"100 °C": {"r²SCAN": 8.7, "r²SCAN+rVV10": 9.9, "PBEsol": 11.1, "RPBE": 5.0}, "400 °C": {"r²SCAN": 12.4, "r²SCAN+rVV10": 13.1, "PBEsol": 13.8, "RPBE": 10.4}, "800 °C": {"r²SCAN": 14.3, "r²SCAN+rVV10": 14.7, "PBEsol": 15.1, "RPBE": 13.0}}, "under H₂O and H₂": {"100 °C": {"r²SCAN": -19.6, "r²SCAN+rVV10": -18.4, "PBEsol": -19.2, "RPBE": -21.7}, "400 °C": {"r²SCAN": -2.1, "r²SCAN+rVV10": -1.4, "PBEsol": -1.9, "RPBE": -3.3}, "800 °C": {"r²SCAN": 6.3, "r²SCAN+rVV10": 6.7, "PBEsol": 6.3, "RPBE": 5.5}}}}, "the lowest form, in r²SCAN": {"form": "The guest lies 1.34 Å from the nearest site, which is one of Si.", "guest's nearest atoms' distances, Å": {"Si": [1.69, 1.73], "V": [1.96, 1.98]}, "guest's Bader charge, e": -1.68, "guest's Bader volume, Å³": 9.2, "quanta of the guest's vibrations, meV": [62, 72, 84], "relaxation volume, Å³": 11.4, "strain energy of the fixed cell, eV": 0.04, "atoms around the guest (x y z from it, Å)": "Si 1.57 0.09 0.62; Si -1.15 -1.20 0.48; V 0.09 -0.47 -1.90; V -1.11 1.59 0.43; Si -1.08 0.21 2.58; Si 0.09 2.26 -1.74; V 1.32 -2.50 0.43; Si -2.20 0.83 -1.74; Si 2.37 0.82 -1.71; Si 1.19 2.81 0.41; Si 1.23 -1.16 2.58; V 1.24 1.52 2.57; Si -2.16 -1.71 -1.70; Si -3.27 0.18 0.40; Si 2.36 -1.72 -1.70"}, "the highest saddle for travel within the (0 0 1) plane, in r²SCAN": {"on a hop in which": "the guest moves 1.14 Å", "form": "The guest lies 1.25 Å from the nearest site, which is one of Si.", "guest's nearest atoms' distances, Å": {"Si": [1.65], "V": [1.91, 1.93]}, "guest's Bader charge, e": -1.53, "guest's Bader volume, Å³": 9.0, "quanta of the guest's vibrations across the path, meV": [75, 84], "relaxation volume, Å³": 11.9, "strain energy of the fixed cell, eV": 0.04, "atoms around the guest (x y z from it, Å)": "Si -0.97 0.94 -0.94; V -0.84 -0.72 1.56; V 1.65 -0.65 -0.76; Si -0.76 -2.06 -0.71; Si 1.69 0.77 1.46; Si -0.80 2.06 1.46; Si 1.61 2.01 -0.76; Si 1.51 -1.98 1.44; Si 0.40 -1.29 -2.81; V -3.02 -0.62 -0.72; V 0.42 1.37 -2.88; Si -2.96 0.71 1.40; Si -1.89 0.00 -2.88; V -0.73 3.31 -0.69"}, "the highest saddle for travel in all three dimensions, in r²SCAN": {"on a hop in which": "the guest moves 2.82 Å", "form": "The guest lies 1.43 Å from the nearest site, which is one of Si.", "guest's nearest atoms' distances, Å": {"Si": [1.7, 1.7], "V": [1.86]}, "guest's Bader charge, e": -1.68, "guest's Bader volume, Å³": 9.1, "quanta of the guest's vibrations across the path, meV": [75, 88], "relaxation volume, Å³": 12.6, "strain energy of the fixed cell, eV": 0.05, "atoms around the guest (x y z from it, Å)": "Si -0.88 1.45 0.10; Si -0.88 -1.45 -0.10; V 1.86 0.00 0.00; Si 0.46 0.64 -2.24; Si 0.46 -0.64 2.24; Si -1.79 0.61 2.13; Si -1.79 -0.61 -2.13; V 0.48 2.00 2.17; V 0.48 -2.00 -2.17; V -3.01 0.00 0.00; Si 1.62 2.65 0.03; Si 1.62 -2.65 -0.03; V -1.79 1.96 -2.10; V -1.79 -1.96 2.10"}, "path": {"about": "These hops can be repeated without end, with any steps between forms that differ by under 0.35 Å, which are taken to have no barrier and aren't listed. Energies here are r²SCAN's with the quicker settings, which can be 0.1 eV or more off, over form A, which is the lowest. A form with no energy wasn't fully relaxed in DFT, and its shape may be a learned potential's.", "forms": {"A": {"energy, eV": 0.0, "form": "The guest lies 1.34 Å from the nearest site, which is one of Si.", "guest's nearest atoms' distances, Å": {"Si": [1.69, 1.73], "V": [1.96, 1.98]}}, "B": {"energy, eV": 0.04, "form": "The guest lies 1.39 Å from the nearest site, which is one of Si.", "guest's nearest atoms' distances, Å": {"Si": [1.71, 1.71], "V": [1.94]}}, "C": {"energy, eV": 0.13, "form": "The guest lies 1.66 Å from the nearest site, which is one of Si.", "guest's nearest atoms' distances, Å": {"Si": [1.77, 1.77], "V": [1.96, 1.96]}}}, "hops": [{"from": "A", "to": "B", "in which": "the guest moves 0.47 Å", "top, eV": 0.06}, {"from": "B", "to": "A", "in which": "the guest moves 0.47 Å", "top, eV": 0.06}, {"from": "A", "to": "C", "in which": "the guest moves 1.14 Å", "top, eV": 0.43}, {"from": "C", "to": "A", "in which": "the guest moves 1.14 Å", "top, eV": 0.43}]}, "run_times": ["a perfect crystal, relaxed in r²SCAN in VASP, 4 runs (1 to 9 atoms): 64 to 695 s each on 32 vCPUs (AMD EPYC, Intel Xeon).", "a perfect crystal, relaxed in PBEsol in VASP, 3 runs (1 to 9 atoms): 35 to 189 s each on 32 vCPUs (AMD EPYC, Intel Xeon).", "a perfect crystal, relaxed in RPBE in VASP, 3 runs (1 to 9 atoms): 33 to 356 s each on 32 vCPUs (AMD EPYC, Intel Xeon).", "a perfect crystal, relaxed in r²SCAN+rVV10 in VASP, 3 runs (1 to 9 atoms): 77 to 387 s each on 32 vCPUs (AMD EPYC).", "a reference gas, relaxed in r²SCAN in VASP, with its vibrations, 3 runs (2 to 3 atoms): 197 to 478 s each on 16 vCPUs (AMD EPYC).", "a reference gas, relaxed in PBEsol in VASP, with its vibrations, 3 runs (2 to 3 atoms): 195 to 297 s each on 16 vCPUs (AMD EPYC, Intel Xeon).", "a reference gas, relaxed in RPBE in VASP, with its vibrations, 3 runs (2 to 3 atoms): 90 to 297 s each on 16 vCPUs (AMD EPYC, Intel Xeon).", "a reference gas, relaxed in r²SCAN+rVV10 in VASP, with its vibrations, 3 runs (2 to 3 atoms): 550 to 1,077 s each on 16 vCPUs (AMD EPYC).", "single points in r²SCAN and r²SCAN+rVV10 in VASP, with Bader charges by critic2, and r²SCAN's levels on the fine mesh, 8 runs (162 to 163 atoms): 5,026 to 11,342 s each on 32 vCPUs (AMD EPYC, Intel Xeon).", "a PBEsol single point in VASP, on the coarse mesh, 8 runs (162 to 163 atoms): 1,277 to 1,854 s each on 16 vCPUs (AMD EPYC, Intel Xeon).", "a RPBE single point in VASP, on the coarse mesh, 8 runs (162 to 163 atoms): 1,245 to 2,030 s each on 16 vCPUs (AMD EPYC, Intel Xeon).", "a search for forms and paths with the learned potential PET-MAD-S 1.6, which only proposes structures (163 atoms): 6,508 s on 8 vCPUs (AMD EPYC).", "a search for forms and paths with the learned potential PET-OMAD-S 1.0, which only proposes structures (163 atoms): 4,342 s on 8 vCPUs (AMD EPYC).", "the choice of the next runs, with any further paths from the learned potential PET-MAD-S 1.6, 12 runs: 2 to 3 s each on 4 vCPUs (AMD EPYC, Intel Xeon).", "a r²SCAN single point in VASP, to screen a proposed structure, 42 runs (163 atoms): 944 to 2,771 s each on 16 vCPUs (AMD EPYC, Intel Xeon).", "a r²SCAN relaxation in VASP, with the guest's force constants, 6 runs (163 atoms): 3,119 to 8,416 s each on 32 vCPUs (AMD EPYC, Intel Xeon).", "a r²SCAN search for a saddle in VASP, with the guest's force constants and a descent to its ends, 6 runs (163 atoms): 4,926 to 13,654 s each on 32 vCPUs (AMD EPYC).", "a r²SCAN search for a saddle in VASP, from an elastic band, with the guest's force constants and a descent to its ends, 2 runs (163 atoms): 12,453 to 31,029 s each on 32 vCPUs (AMD EPYC, Intel Xeon).", "PBEsol single points in VASP, with and without spin, 2 runs (163 atoms): 3,657 to 4,457 s each on 16 vCPUs (AMD EPYC)."]}